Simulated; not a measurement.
{"formula": "Y2SnSi", "space_group": "Amm2", "property": "optical response and colour of a metal", "method": {"name": "r²SCAN", "program": "dft", "known_error": "In our tests on 21 metals, its reflectance near 633 nm missed the measured one by 4 percentage points in the median, but by 19 to 28 in copper, TiN and AuAl₂, and in an earlier test by 38 in VN."}, "notes": ["The spectrum is that of independent particles, without local fields or spin–orbit coupling. The free electrons' damping isn't calculated, but taken as 0.1 eV. The transitions between bands are smeared by 0.1 eV, and their lifetimes, which would smooth peaks and dips, are left out.", "A reflectance is a flat surface's at normal incidence, and the colour is that of its mirror reflection in daylight. They and ε are means over polarisations. The film is free-standing and has that mean ε, and the sunlight is AM1.5G. The sphere is far smaller than the wavelength, and a value for a range is a mean over photon energy. The dip is the lowest clear local minimum from 390 to 750 nm, and its place is only rough.", "The lowest plasmon is taken as the first energy at which ε₁ rises through zero with an ε₂ under 2, or under 5 if that zero is sharp. The strongest peak of energy loss can lie far higher. Over 8 eV ε₁ often grazes zero, so the plasmon can be many eV wide, and another zero could have counted. Its energy hasn't been tested against measurement."], "structure": {"cell": {"a": 4.056, "b": 4.415, "c": 11.024}, "sites": [["Y", "2a", 0, 0, 0], ["Y", "2b", 0.5, 0, 0.2797], ["Sn", "2a", 0, 0, 0.7173], ["Si", "2b", 0.5, 0, 0.5465]], "relaxed_in": "r²SCAN", "starting_structure": "a calculated one from the Open Quantum Materials Database"}, "values": {"unscreened_plasma_energy_of_free_electrons_eV": 3.65, "least_unscreened_plasma_energy_over_polarisations_eV": 1.88, "polarisation_of_plasmon_and_onset": "along a", "lowest_plasmon_eV": 14.22, "interband_onset_eV": null, "reflectance_percent": {"450 nm": 46, "550 nm": 42, "633 nm": 40, "650 nm": 40}, "permittivity_at_633_nm": {"ε1": 7.6, "ε2": 12}, "dip_in_reflectance": {"wavelength_nm": 670, "reflectance_percent": 39}, "interband_ε2": {"0.5 eV": 8.9, "0.75 eV": 23, "1 eV": 23, "1.25 eV": 14, "1.5 eV": 13, "2 eV": 12, "3 eV": 15, "5 eV": 9.7}, "colour_CIELAB": {"L*": 71, "a*": -3, "b*": -3, "C*": 4}, "sunlight_absorbed_by_an_opaque_piece_percent": 52, "daylight_through_a_10_nm_film_percent": 31, "width_of_hyperbolic_range_eV": 0.41, "absorption_of_a_small_sphere_in_water_um2_per_um3": {"400 to 700 nm": 12, "700 to 1350 nm": 7.7}, "mean_interband_ε2_from_800_to_2500_nm": 18}, "ground_state": {"method": "r²SCAN", "program": "dft", "energy_above_hull_meV_per_atom": 60, "magnetic_order": "none"}, "notes_on_the_results": {"notes": ["The free electrons' plasma energy is 3.65 eV (5.4 along a, 1.9 along b and 2.8 along c). The plasmon is given for light polarised along a, where the crystal conducts best. That polarisation's ε₁ first rises through zero at 1.32 eV, but with an ε₂ of 10 that is too damped to count as a plasmon. The lowest zero that is sharp, or has little loss, is the plasmon at 14.22 eV.", "Up to 8 eV, the mean ε₂ of the transitions between bands has local peaks of 30 at 0.9 eV and 17 at 2.4 eV. For light polarised along a, the ε₂ of the transitions between bands is already over 1 at 0.3 eV, the lowest energy that is looked at, so no onset is given. A clear window, in which it stays under 1 just above the plasmon, is looked for only where the plasmon lies under 5 eV.", "At 633 nm, depending on the polarisation, it reflects 42% along a, 37% along b and 40% along c, a contrast of 5 points.", "The absorption of a small sphere of it in water has no strong, clear peak between 0.5 and 5 eV, but rises to 52 μm² per μm³ by 5 eV. The sphere's plasmon needs ε₁ near −3.5 and a small ε₂.", "From 0.45 eV to 0.86 eV the crystal is hyperbolic: ε₁ is negative for one polarisation and positive for another, and in both larger in size than ε₂. The loss matters least at 0.60 eV, where ε is −60 + 17i along a, 20 + 13i along b and 30 + 23i along c. Its lower end is set by the positive ε₁, and just beyond it ε is 12 + 13i along b. Its upper end is set by the positive ε₁, and just beyond it ε is 19 + 20i along b."]}, "run_times": {"this_property": ["r²SCAN single point with independent-particle optics (4 atoms, 560 k-points, 140-point k-mesh for the optics, 60 bands, k·p interpolation between the k-points): 38 s on 4 vCPUs (Intel Xeon)."]}}